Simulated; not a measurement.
{"formula": "AgBiCuF6", "space_group": "C2/c", "property": "relaxed structure and formation energy", "method": {"name": "r²SCAN", "program": "dft", "known_error": "On oxides and halides in our tests, it missed measured formation enthalpies by 0.07 eV per atom and volumes by 1% on average. Its competing phases and elements may have used any of our builds. Put on one zero, their energies agreed within 0.13 meV per atom in nine of ten, but about one magnetic run in fifty ended in another state."}, "notes": ["A learned potential took the relaxation's first steps, and DFT finished it. No distortion of lower symmetry was looked for, except any that an order of spins or orbitals brings, so the crystal may be unstable against one.", "The values with spin–orbit coupling rest on a further run, with no atom moved and the spins started along c. All the others leave it out. In our tests on four compounds of Pb, formation energies lay 0.12 eV per atom below measured enthalpies on average without the coupling, and 0.03 below with it.", "The hull is built from a list of measured and predicted phases of these elements, in the same method. Most of those were relaxed by a learned potential and then loosely by DFT, which in a few left the potential's cell as it was.", "In our tests the cohesive energies of 22 transition metals missed by 0.4 eV per atom on average, and a compound carries its elements' errors in proportion.", "Without spin–orbit coupling, which lowers free atoms of Tl, Pb, Bi and Po, the cohesive energy is too high.", "A label such as F1 counts that element's sites, in the structure's order.", "The formation energy is relative to fcc Ag, rhombohedral Bi, fcc Cu and F₂ molecules.", "Our list of phases has no other structure of this formula, so none was compared.", "r²SCAN can choose the wrong magnetic order, or give one to a crystal that really has none."], "caution": "Some of these results are doubtful; see the notes after them.", "values": {"formation_energy_eV_per_atom": -1.936, "energy_above_hull_meV_per_atom": 105, "cohesive_energy_eV_per_atom": 3.53, "band_gap_eV": 1.03, "gap_is_direct": false, "least_direct_gap_eV": 1.07, "density_g_per_cm3": 6.01, "volume_Å3_per_atom": 15.18, "magnetic_order": "antiferromagnetic", "kind_of_order_is_decided_in_this_method": true, "net_moment_μB_per_formula_unit": 0.0, "formation_energy_with_spin_orbit_eV_per_atom": -1.871, "band_gap_with_spin_orbit_eV": 1.0, "dimensions_of_bonding": 3, "is_polar": false, "nearest_neighbours_Å": {"Cu–F": 1.88, "Bi–F": 2.19, "Ag–F": 2.37}, "neighbours": {"Ag": "6 F (2 at 2.37, 2 at 2.48 and 2 at 2.52 Å) [AgF₆ octahedron, angles 78 to 102°]", "Bi": "6 F (2 at 2.19, 2 at 2.27 and 2 at 2.40 Å) [BiF₆ octahedron, angles 71 to 104°]", "Cu": "6 F (2 at 1.88, 2 at 2.11 and 2 at 2.13 Å, the nearest two 179° apart) [CuF₆ octahedron, uneven bonds, angles 78 to 97°]", "F1": "1 Cu at 2.13 Å, 1 Bi at 2.19 Å (Cu–F–Bi 103°) and 1 Ag at 2.48 Å", "F2": "1 Cu at 2.11 Å, 1 Bi at 2.27 Å and 1 Ag at 2.37 Å", "F3": "1 Cu at 1.88 Å, 1 Bi at 2.40 Å and 1 Ag at 2.52 Å"}, "shortest_distances_of_other_pairs_Å": {"Bi–Cu": 3.37}, "lowest_mixture_of_other_formulas": [{"formula": "AgBi4F13", "space_group": "I-4", "share_of_atoms": 0.5, "formation_energy_eV_per_atom": -2.462, "structure_is_by_analogy": true}, {"formula": "AgCuF3", "space_group": "P-1", "share_of_atoms": 0.417, "formation_energy_eV_per_atom": -1.578, "structure_is_from": "the Materials Project"}, {"formula": "CuF2", "space_group": "P2_1/c", "share_of_atoms": 0.083, "formation_energy_eV_per_atom": -1.833, "structure_is_from": "the Materials Project"}], "energy_above_that_mixture_meV_per_atom": 105}, "structure": {"cell": {"a": 5.867, "b": 10.082, "c": 9.24, "beta": 90.65}, "sites": [["Ag", "4a", 0, 0, 0], ["Bi", "4e", 0, 0.333, 0.25], ["Cu", "4e", 0, 0.6687, 0.25], ["F", "8f", 0.1366, 0.4955, 0.6344], ["F", "8f", 0.1603, 0.181, 0.6299], ["F", "8f", 0.234, 0.1703, 0.1347]], "relaxed_in": "r²SCAN", "before_relaxation": {"source": "a calculated one from the Alexandria database", "space_group": "P-31c", "cell": {"a": 5.832, "c": 9.711}, "sites": [["Ag", "2b", 0, 0, 0], ["Bi", "2c", "1/3", "2/3", 0.25], ["Cu", "2d", "2/3", "1/3", 0.25], ["F", "12i", 0.0285, 0.3714, 0.6354]]}}, "notes_on_the_results": {"notes": ["The crystal's relaxation began in space group P-31c with 18 atoms in the primitive cell, and didn't keep that symmetry.", "Through its 6 F, Ag shares corners with 6 Bi and 6 Cu. Through its 6 F, Bi shares edges with 3 Cu, and corners with 6 Ag. Through its 6 F, Cu shares edges with 3 Bi, and corners with 6 Ag.", "The starting structure's symmetry leaves electrons in a partly filled degenerate level, so strains that split it were tried too, and led to this state.", "The band gap is indirect, from Γ to the zone-boundary point k = (0.5, 0.5, −0.5). The least direct gap lies at a point near k = (0.33, 0, 0.27). Here k is in the reciprocal axes of the conventional cell.", "Without a U, the gap in r²SCAN of a compound with moments on an open d shell can be several times too narrow."]}, "run_times": {"relaxation_and_ground_state": ["The learned potential PET-MAD, first guess at the structure, which DFT may not use (18 atoms): 13 s on 4 vCPUs (AMD EPYC).", "r²SCAN single point, 3 runs (18 atoms): from 14 s (48 k-points, spin-polarised) to 21 s (81 k-points, spin-polarised, light settings) on 4 vCPUs (AMD EPYC), summing to 49 s.", "r²SCAN single point, 27 runs (spin-polarised): from 8 s (18 atoms, 144 k-points, light settings) to 39 s (36 atoms, 72 k-points) on 16 vCPUs (AMD EPYC), summing to 8.0 min.", "r²SCAN relaxation, 3 runs (spin-polarised): from 27 s (18 atoms, 196 k-points, 7 steps) to 60 s (36 atoms, 45 k-points, 9 steps) on 16 vCPUs (AMD EPYC), summing to 1.9 min.", "r²SCAN single point with band energies, 3 runs (18 atoms, 144 k-points, spin-polarised): from 32 s (bands at 33 k-points) to 38 s (bands at 30 k-points) on 16 vCPUs (AMD EPYC), summing to 1.7 min.", "r²SCAN single point with band energies (18 atoms, 24 k-points, bands at 12 k-points, spin-polarised): 30 s on 4 vCPUs (AMD EPYC).", "r²SCAN+SOC single point with band energies (18 atoms, 24 k-points, bands at 12 k-points): 30 s on 16 vCPUs (AMD EPYC).", "Together these used 3.3 vCPU-hours."]}}